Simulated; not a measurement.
{"formula": "LiAg5Br6", "space_group": "P3m1", "property": "spin–orbit splittings at the band edges", "method": {"name": "r²SCAN with spin–orbit coupling", "program": "dft", "known_error": "In our tests on 11 semiconductors with no atom heavier than tellurium, r²SCAN's split-off energies were typically 5% under the measured ones (in Carrier and Wei, arXiv:cond-mat/0403409), while its gaps are usually too narrow, and its spin splittings have had only one test against measurement (Sakano et al., arXiv:1205.3005)."}, "notes": ["The bands, and so the gap, were made self-consistent with spin–orbit coupling, with no atom moved.", "The remaining notes are on the crystal's structure and ground state.", "r²SCAN+rVV10 puts Cu's and Ag's filled d levels too high, so such a compound's gap is typically 1 to 2 eV too narrow, and can close."], "values": {"r²SCAN_gap_without_the_coupling_eV": 1.41, "r²SCAN_gap_with_the_coupling_eV": 1.39, "valence_top_at": "Γ", "conduction_bottom_at": "Γ", "valence_spin_splitting_meV": 0, "valence_spin_splitting_coefficient_α_eV_Å": "under 0.05", "conduction_spin_splitting_meV": 0, "conduction_spin_splitting_coefficient_α_eV_Å": "under 0.05"}, "structure": {"cell": {"a": 4.354, "c": 19.787}, "sites": [["Li", "1a", 0, 0, 0], ["Ag", "1a", 0, 0, 0.3428], ["Ag", "1b", "1/3", "2/3", 0.1064], ["Ag", "1b", "1/3", "2/3", 0.4291], ["Ag", "1b", "1/3", "2/3", 0.765], ["Ag", "1c", "2/3", "1/3", 0.6787], ["Br", "1a", 0, 0, 0.1422], ["Br", "1a", 0, 0, 0.4827], ["Br", "1b", "1/3", "2/3", 0.2892], ["Br", "1b", "1/3", "2/3", 0.6253], ["Br", "1b", "1/3", "2/3", 0.9684], ["Br", "1c", "2/3", "1/3", 0.8187]], "relaxed_in": "r²SCAN+rVV10", "starting_structure": "a calculated one, made by putting other elements into a structure from the Materials Project or the Crystallography Open Database and relaxing it with the learned potential PET-OMat"}, "ground_state": {"method": "r²SCAN+rVV10", "program": "dft", "energy_above_hull_meV_per_atom": 79, "magnetic_order": "none"}, "notes_on_the_results": {"notes": ["Without the coupling, neither edge is a threefold level that lies clear of the other bands, so no split-off energy is given.", "Spins at the valence edge: the band's two branches lie within 1 meV of each other. Near Γ they have no splitting that is linear in k, or one with a coefficient under 0.05 eV Å.", "Spins at the conduction edge: the band's two branches lie within 1 meV of each other. Near Γ they have no splitting that is linear in k, or one with a coefficient under 0.05 eV Å. The fit gives about 0.018, which is too small to be resolved here.", "The remaining notes are on the crystal's structure and ground state.", "Started from a learned potential's guess instead, DFT relaxes the crystal into another form, with space group P3m1 and 28.81 Å³ per atom, which is 11 meV per atom lower, and which the energy above the hull doesn't count."]}, "run_times": {"this_property": ["r²SCAN single point, 2 runs (12 atoms): 12 s (36 k-points) and 22 s (144 k-points) on 4 vCPUs (Intel Xeon).", "r²SCAN single point with band energies, 2 runs (12 atoms, 36 k-points): 19 s (bands at 8 k-points) and 44 s (bands at 50 k-points) on 4 vCPUs (Intel Xeon).", "r²SCAN+SOC single point with band energies (12 atoms, 36 k-points, with a search for the band edges over many further k-points): 19 s on 16 vCPUs (AMD EPYC).", "Together these used 12 vCPU-minutes."]}}